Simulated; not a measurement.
{"formula": "Co2NiSi2", "space_group": "Pmma", "property": "electric field gradients and quadrupole couplings", "method": {"name": "r²SCAN", "program": "our DFT code", "known_error": "In our tests on 74 crystals, none a known magnet or with a U, 83 quadrupole couplings lay typically 10% from the measured ones, but small ones can be far off, and in four salts with nearly degenerate d orbitals Fe's Mössbauer splittings were mostly 1.6 to 3 times too large."}, "notes": ["The gradients are for atoms at rest. Vzz is the tensor's principal value of largest size. A coupling is the size of eQVzz/h, for the isotope's tabulated quadrupole moment Q (Stone, IAEA, INDC(NDS)-0833, 2021). A site's number counts its element's sites in the structure's order.", "The gradient at Ni is less sure than the known error says. In our repeats of gradients over 0.3 × 10²¹ V/m² that passed our other checks, our DFT code's and VASP's sizes differed by over a quarter at 17 of 48 sites of Ni and 12 of 44 of Ir, against 4% of all others.", "The gradients are those of the magnetic state, whose order, uneven filling of the orbitals or slight distortion can give a site a gradient or an asymmetry that the structure's symmetry forbids. Where it makes a site's atoms differ, the largest is given. An NQR line leaves out the hyperfine field of that order, which would split it.", "The remaining notes are on the crystal's structure and ground state.", "r²SCAN puts the magnetic metals Cr, Fe and Co too low in energy beside many of their compounds, so one that has been made can seem unstable, most of all where that element is among its competing phases."], "caution": "Some of these results are doubtful; see the notes after them.", "structure": {"cell": {"a": 4.808, "b": 3.676, "c": 6.396}, "sites": [["Co", "2a", 0, 0, 0], ["Co", "2e", 0.25, 0, 0.3353], ["Ni", "2d", 0, 0.5, 0.5], ["Si", "2e", 0.25, 0, 0.6899], ["Si", "2f", 0.25, 0.5, 0.1282]], "relaxed_in": "r²SCAN", "starting_structure": "a calculated one from the Open Quantum Materials Database"}, "values": {"sites": {"Co1": {"Vzz_1e21_V_per_m2": -3.43, "asymmetry": 0.15, "Vzz_axis": "at 78° to its shortest bond (to Si)", "isotope": "59Co", "quadrupole_coupling_size_MHz": 34.8, "highest_NQR_line_MHz": 7.44}, "Co2": {"Vzz_1e21_V_per_m2": 4.65, "asymmetry": 0.79, "Vzz_axis": "along a (towards a neighbouring Si)", "isotope": "59Co", "quadrupole_coupling_size_MHz": 47.3, "highest_NQR_line_MHz": 9.46}, "Ni": {"Vzz_1e21_V_per_m2": 2.56, "asymmetry": 0.48, "isotope": "61Ni", "quadrupole_coupling_size_MHz": 10.0, "highest_NQR_line_MHz": 5.2}, "Si1": {"Vzz_1e21_V_per_m2": 4.68, "asymmetry": 0.89}, "Si2": {"Vzz_1e21_V_per_m2": -5.75, "asymmetry": 0.49}}}, "ground_state": {"method": "r²SCAN", "program": "our DFT code", "energy_above_hull_meV_per_atom": 89, "magnetic_order": "ferromagnetic"}, "notes_on_the_results": {"notes": ["By Löwdin's projections, Co1's d orbitals hold 8.03 electrons, and dxy + dx²−y² − (dxz + dyz)/2 − dz² is +0.08, with z along the axis of Vzz; Co2's d orbitals hold 8.03 electrons, and dxy + dx²−y² − (dxz + dyz)/2 − dz² is +0.07, with z along the axis of Vzz. These counts move charge from anions to cations, so they compare only between sites with like neighbours, and to about 0.03 electron. A positive imbalance makes Vzz more positive, but uneven p orbitals, which aren't counted, often outweigh it.", "At Ni, Si1 and Si2, a coarser mesh of k-points may change the gradient by up to a quarter, or by 0.04 × 10²¹ V/m² where it is small.", "Where the asymmetry is near 1, Vzz's sign and axis say little.", "The remaining notes are on the crystal's structure and ground state.", "DFT often gives a metal weak moments that the real one lacks, so this one's may not be real."]}, "run_times": {"this_property": ["Our DFT code, r²SCAN single point with electric field gradients, 2 runs (10 atoms, spin-polarised): 68 s (1,638 k-points) and 1.9 min (3,456 k-points) on 16 vCPUs (AMD EPYC).", "Our DFT code, r²SCAN single point (10 atoms, 768 k-points, spin-polarised): 47 s on 16 vCPUs (AMD EPYC).", "Together these used 62 vCPU-minutes."]}}